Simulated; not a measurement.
{"material": "amorphous SiO₂/largely crystalline HfO₂ with an oxide layer of 75% Yb and 25% Be", "family": "dipole layers between amorphous silica and largely crystalline hafnia", "design": {"dopant": "Be", "codopant": "Yb", "share": 75}, "added_cations_1e14_per_cm2": {"Be": 1.81, "Yb": 5.44}, "method": "Learned potentials made this structure. NEP89 quenched the two films, and PET-MAD relaxed them, and then, with every mass set to 25 u, melted the middle of the stack at 5000 K, held it at 3200 K for 4.5 ps, cooled it to 1400 K in 9 ps and then to 100 K, and relaxed it. r²SCAN in VASP at 420 eV (PAW, Γ point, dipole correction) then relaxed it for up to 12 steps, towards 0.12 eV/Å. Atoms tagged 0 stayed where the potentials put them, and those tagged 2 moved as one body. A threshold shift is the vacuum step of a blank, which is the same stack with a layer of HfO₂, less this stack's. The learned potential is poor for open 4f shells, so it melted Lu in place of Yb, and only the DFT relaxation tells the two apart. There Yb is trivalent, with its 4f electrons held in the core, so their levels are left out of the gap. Our DFT code has no PAW file of Eu, Gd or Yb with 4f in the core, so VASP calculated these cells. The undoped ones are our DFT code's.", "check_against_measurements": "This method missed its check: for six elements, differences between mean shifts were 0.32 V off, where 0.25 was allowed and predicting no change gives 0.44. That supports a large change's direction, and not its size. The other quantities are unchecked. No measured shift was compared for Be. No measured shift was compared for Yb.", "limits": "There is no silicon channel, gate metal or fixed charge, and the layer was put at the interface by hand. The potentials have no explicit long-range electrostatics. PET-MAD's energies favour large dipoles more than r²SCAN's do, so it probably exaggerates differences between layers. The slab's free faces can set its gap. The melt's height is fixed by an assumed volume for each oxide, which the added thickness mostly repeats.", "note": "This is one small glass. Its step scatters from glass to glass by 0.6 to 1.2 V, depending on the layer, so only the mean of many is a prediction. A state's shares are of its weight inside VASP's PAW spheres, and another division would give other shares.", "zero_of_the_shifts": "The blank only adds HfO₂ to HfO₂, which should shift nothing, yet its vacuum step lies 0.26 ± 0.05 V from that of the stack with no layer, for an unknown cause. So the zero of these shifts is unsure by about that much, and those from the blank were mostly more negative than the measured ones.", "threshold_shift_of_all_cells_V": {"mean": -0.31, "standard_error": 0.082, "cells": 125, "mean_from_the_stack_with_no_layer": -0.051}, "r2SCAN": {"vacuum_step_hafnia_less_silica_eV": -2.004, "slab_gap_eV": 3.512, "highest_filled_state_shares": {"O": 0.92, "Si": 0.01, "Hf": 0.04, "Yb": 0.03, "Be": 0.0}, "lowest_empty_state_shares": {"O": 0.14, "Si": 0.0, "Hf": 0.84, "Yb": 0.02, "Be": 0.0}, "threshold_shift_V": 0.728, "largest_force_left_eV_per_angstrom": 0.306, "dopants": {"Be": {"effective_coordination_number": 2.97, "oxygen_bond_angstrom": 1.528, "share_of_its_oxygens_on_Si": 0.4, "share_of_its_oxygens_on_Hf": 0.4}, "Yb": {"effective_coordination_number": 5.58, "oxygen_bond_angstrom": 2.241, "share_of_its_oxygens_on_Si": 0.43, "share_of_its_oxygens_on_Hf": 0.73}}, "Si_O_Si_bridges": 40, "oxygens_on_one_Si": 16, "O_O_bonds": 0}, "structure_from_the_learned_potentials": {"cell_angstrom": [10.5, 10.5, 29.0], "elements": "O O O O O O Si O Si Si Si O O O O O Si Si Si O O O O O O Si Si Si O O O Si O O O O Si O O O O Si O O O O Si Si O O Si Si O O Si O O O O O Si Si Si Si O O O Si O O O Si O O Hf O O Hf Hf Hf O O O Hf O O O O Hf O O O Hf O O Hf O O O O Hf O Hf O O Hf O O O O O O Hf Hf Hf O Hf Hf O O O Hf Hf O Hf O O O Hf O Hf O O O O O O O O Hf Hf O O Hf O O Yb Yb O O O O Yb O Yb Yb Be Yb O Be O O O", "tags": "0100011001001011101011011001110111101000011011110111000011000001101010102222111211211221221221212221112212222111221111111222111212112121212222111111111111111111111", "positions_angstrom": [[2.609, 7.785, 8.347], [5.532, 6.001, 14.478], [5.663, 5.964, 8.564], [4.306, 8.141, 6.399], [8.296, 1.01, 6.235], [8.857, 6.724, 14.713], [10.175, 2.639, 11.499], [8.242, 5.737, 7.559], [5.286, 4.387, 8.498], [8.153, 2.732, 13.562], [10.488, 8.053, 6.513], [6.395, 3.799, 7.488], [4.522, 3.783, 14.276], [2.153, 3.563, 5.779], [5.068, 3.676, 9.931], [1.174, 9.786, 9.527], [2.162, 6.136, 11.049], [8.825, 5.439, 6.073], [1.281, 8.205, 9.18], [3.838, 4.085, 7.836], [4.658, 1.138, 10.18], [3.636, 6.424, 11.633], [0.274, 1.742, 6.069], [4.961, 1.173, 13.588], [6.695, 9.886, 10.25], [6.728, 1.001, 6.566], [0.624, 3.317, 6.313], [3.604, 6.15, 19.014], [7.671, 7.237, 9.785], [10.299, 1.123, 10.907], [6.477, 1.127, 8.194], [5.698, 0.238, 9.326], [1.513, 5.486, 12.409], [9.195, 9.367, 10.191], [3.699, 2.879, 11.997], [6.797, 8.0, 7.583], [1.316, 3.763, 9.346], [1.538, 8.068, 5.995], [9.853, 0.628, 8.263], [2.889, 5.972, 6.324], [6.051, 10.086, 6.142], [1.961, 0.925, 15.129], [2.478, 2.631, 9.677], [4.785, 4.361, 5.419], [0.613, 3.024, 12.723], [2.047, 5.152, 9.748], [3.968, 2.396, 13.526], [10.23, 0.017, 9.733], [9.567, 6.902, 5.775], [10.49, 3.611, 10.251], [7.775, 8.688, 10.586], [5.945, 4.439, 14.89], [9.976, 4.324, 5.743], [4.895, 9.647, 8.463], [7.15, 6.618, 8.376], [6.222, 2.207, 5.582], [2.61, 2.201, 14.35], [1.297, 7.435, 10.593], [7.487, 4.775, 5.31], [0.604, 3.731, 7.867], [3.409, 4.463, 6.302], [5.507, 8.925, 7.145], [6.265, 3.812, 5.868], [3.944, 2.576, 10.411], [1.42, 4.274, 17.817], [0.049, 7.833, 8.165], [7.998, 9.344, 14.971], [2.859, 7.511, 6.763], [8.643, 2.888, 12.03], [9.984, 9.557, 6.164], [7.589, 8.348, 12.121], [9.77, 0.587, 6.656], [8.834, 3.534, 21.676], [1.841, 8.784, 21.683], [7.084, 10.198, 22.162], [3.584, 1.138, 23.69], [0.084, 7.402, 19.796], [4.795, 7.522, 16.137], [0.185, 5.936, 18.349], [5.336, 2.285, 23.264], [2.148, 6.724, 18.518], [3.857, 7.406, 20.015], [3.59, 8.83, 23.641], [10.463, 0.216, 17.957], [1.855, 9.857, 18.12], [1.837, 6.063, 21.874], [7.087, 6.389, 23.686], [0.045, 9.896, 19.939], [7.086, 4.948, 22.16], [1.837, 3.535, 21.679], [7.706, 1.172, 13.773], [5.339, 3.532, 21.677], [3.585, 10.197, 22.165], [7.166, 9.884, 20.056], [8.836, 8.782, 21.68], [8.9, 3.388, 19.52], [0.087, 6.389, 23.688], [5.334, 0.811, 21.876], [7.086, 1.14, 23.686], [3.311, 2.155, 18.838], [9.053, 7.897, 16.217], [10.347, 9.48, 16.334], [8.835, 2.286, 23.261], [3.587, 3.58, 23.635], [9.191, 4.371, 17.801], [1.838, 7.534, 23.266], [1.836, 0.812, 21.875], [0.085, 1.14, 23.688], [3.588, 6.387, 23.686], [3.23, 0.29, 15.928], [0.961, 1.544, 16.36], [4.695, 6.078, 17.832], [0.086, 10.199, 22.164], [3.586, 4.948, 22.16], [8.66, 8.299, 19.659], [6.793, 7.428, 19.496], [3.627, 0.297, 17.863], [1.744, 3.262, 19.459], [3.499, 9.911, 20.055], [6.122, 0.69, 16.409], [7.403, 2.093, 19.254], [5.337, 7.535, 23.262], [1.836, 2.285, 23.264], [0.085, 8.83, 23.639], [5.359, 8.87, 19.618], [3.53, 4.728, 19.875], [5.376, 0.64, 18.88], [8.836, 0.809, 21.874], [1.847, 8.533, 19.65], [5.334, 8.783, 21.677], [6.218, 0.024, 14.604], [0.376, 6.654, 16.48], [5.337, 6.06, 21.871], [0.113, 2.098, 19.19], [7.084, 8.831, 23.636], [8.935, 1.321, 17.091], [7.086, 3.582, 23.638], [7.105, 4.538, 19.879], [0.083, 3.582, 23.635], [0.086, 4.95, 22.161], [8.837, 7.535, 23.265], [8.837, 6.062, 21.874], [8.862, 6.9, 18.067], [7.281, 0.54, 18.01], [6.301, 4.275, 16.427], [7.042, 3.873, 13.843], [9.556, 0.472, 14.934], [5.38, 2.79, 19.63], [4.579, 8.902, 17.664], [6.793, 7.343, 16.464], [0.981, 0.156, 14.149], [8.619, 9.492, 18.06], [0.081, 3.55, 16.163], [2.988, 6.785, 15.346], [3.422, 5.655, 13.571], [7.154, 7.484, 13.894], [0.926, 4.378, 13.295], [6.987, 5.733, 17.933], [0.101, 4.632, 20.073], [1.531, 6.178, 15.566], [1.266, 4.796, 14.795], [5.329, 8.715, 14.607], [9.31, 2.793, 14.697]]}, "structure_after_r2SCAN": {"cell_angstrom": [10.5, 10.5, 29.0], "elements": "O O O O O O Si O Si Si Si O O O O O Si Si Si O O O O O O Si Si Si O O O Si O O O O Si O O O O Si O O O O Si Si O O Si Si O O Si O O O O O Si Si Si Si O O O Si O O O Si O O Hf O O Hf Hf Hf O O O Hf O O O O Hf O O O Hf O O Hf O O O O Hf O Hf O O Hf O O O O O O Hf Hf Hf O Hf Hf O O O Hf Hf O Hf O O O Hf O Hf O O O O O O O O Hf Hf O O Hf O O Yb Yb O O O O Yb O Yb Yb Be Yb O Be O O O", "tags": "0100011001001011101011011001110111101000011011110111000011000001101010102222111211211221221221212221112212222111221111111222111212112121212222111111111111111111111", "positions_angstrom": [[2.609, 7.785, 8.347], [5.64, 5.106, 14.294], [5.663, 5.964, 8.564], [4.306, 8.141, 6.399], [8.296, 1.01, 6.235], [9.08, 5.973, 14.192], [10.156, 2.543, 11.421], [8.242, 5.737, 7.559], [5.286, 4.387, 8.498], [8.188, 1.999, 13.328], [10.488, 8.053, 6.513], [6.395, 3.799, 7.488], [4.473, 2.92, 14.453], [2.153, 3.563, 5.779], [5.078, 3.67, 9.936], [1.158, 9.749, 9.506], [2.2, 6.082, 11.01], [8.825, 5.439, 6.073], [1.295, 8.175, 9.19], [3.838, 4.085, 7.836], [4.626, 1.128, 10.136], [3.728, 6.057, 11.537], [0.274, 1.742, 6.069], [5.035, 0.527, 13.178], [6.682, 9.912, 10.252], [6.728, 1.001, 6.566], [0.624, 3.317, 6.313], [3.771, 5.325, 18.569], [7.644, 7.226, 9.816], [10.381, 1.056, 10.854], [6.477, 1.127, 8.194], [5.69, 0.245, 9.31], [1.498, 5.384, 12.301], [9.157, 9.338, 10.255], [3.836, 2.752, 12.049], [6.797, 8.0, 7.583], [1.288, 3.784, 9.338], [1.538, 8.068, 5.995], [9.853, 0.628, 8.263], [2.889, 5.972, 6.324], [6.051, 10.086, 6.142], [2.069, 0.044, 14.727], [2.47, 2.695, 9.754], [4.785, 4.361, 5.419], [0.557, 2.894, 12.686], [1.96, 5.207, 9.648], [4.04, 1.749, 13.376], [10.214, -0.046, 9.707], [9.567, 6.902, 5.775], [10.468, 3.597, 10.249], [7.703, 8.689, 10.6], [5.93, 3.554, 14.859], [9.976, 4.324, 5.743], [4.895, 9.647, 8.463], [7.15, 6.618, 8.376], [6.222, 2.207, 5.582], [2.589, 1.377, 13.932], [1.419, 7.455, 10.63], [7.487, 4.775, 5.31], [0.604, 3.731, 7.867], [3.409, 4.463, 6.302], [5.507, 8.925, 7.145], [6.265, 3.812, 5.868], [3.959, 2.568, 10.404], [1.548, 3.426, 17.35], [0.049, 7.833, 8.165], [8.188, 8.503, 14.57], [2.859, 7.511, 6.763], [8.601, 2.653, 11.894], [9.984, 9.557, 6.164], [7.303, 8.339, 12.128], [9.77, 0.587, 6.656], [8.987, 2.647, 21.192], [1.994, 7.898, 21.199], [7.237, 9.311, 21.677], [3.737, 0.252, 23.206], [0.251, 6.564, 19.338], [5.013, 6.798, 15.74], [0.313, 5.092, 17.9], [5.489, 1.399, 22.78], [2.299, 5.842, 18.077], [3.982, 6.593, 19.569], [3.743, 7.943, 23.157], [10.594, -0.625, 17.533], [1.992, 8.999, 17.714], [1.99, 5.176, 21.389], [7.24, 5.502, 23.201], [0.135, 9.031, 19.487], [7.239, 4.061, 21.676], [1.99, 2.648, 21.195], [7.91, 0.396, 13.157], [5.492, 2.645, 21.193], [3.738, 9.311, 21.68], [7.271, 9.062, 19.591], [8.989, 7.896, 21.195], [9.06, 2.513, 19.009], [0.24, 5.502, 23.204], [5.488, -0.076, 21.392], [7.239, 0.253, 23.202], [3.407, 1.327, 18.386], [9.234, 7.11, 15.771], [10.509, 8.68, 15.924], [8.988, 1.399, 22.777], [3.74, 2.694, 23.151], [9.374, 3.553, 17.344], [1.991, 6.647, 22.781], [1.99, -0.074, 21.391], [0.238, 0.254, 23.204], [3.741, 5.5, 23.202], [3.366, -0.532, 15.518], [1.104, 0.693, 15.957], [4.896, 5.354, 17.421], [0.239, 9.312, 21.68], [3.74, 4.061, 21.675], [8.836, 7.497, 19.185], [6.961, 6.604, 19.066], [3.735, -0.505, 17.466], [1.879, 2.431, 18.995], [3.698, 9.089, 19.58], [6.475, -0.182, 15.674], [7.568, 1.268, 18.701], [5.49, 6.648, 22.777], [1.989, 1.398, 22.779], [0.238, 7.944, 23.155], [5.535, 8.026, 19.166], [3.703, 3.895, 19.405], [5.533, -0.046, 18.262], [8.989, -0.077, 21.389], [2.006, 7.647, 19.185], [5.488, 7.896, 21.192], [6.409, -0.818, 13.822], [0.542, 5.965, 16.117], [5.49, 5.173, 21.387], [0.27, 1.252, 18.773], [7.237, 7.944, 23.152], [9.118, 0.479, 16.673], [7.239, 2.695, 23.153], [7.291, 3.702, 19.444], [0.236, 2.695, 23.15], [0.239, 4.063, 21.677], [8.99, 6.648, 22.78], [8.99, 5.175, 21.389], [9.027, 6.092, 17.646], [7.409, -0.28, 17.393], [6.322, 3.34, 16.386], [6.944, 2.896, 13.808], [9.645, -0.348, 14.522], [5.582, 2.034, 19.031], [4.798, 8.156, 17.241], [7.033, 6.505, 15.976], [1.075, -0.701, 13.743], [8.714, 8.657, 17.585], [0.421, 2.738, 15.57], [3.2, 6.19, 15.053], [3.548, 4.93, 13.313], [7.278, 6.666, 13.536], [0.951, 4.254, 13.118], [7.177, 4.958, 17.581], [0.256, 3.792, 19.611], [1.786, 5.607, 15.308], [1.62, 4.253, 14.522], [5.5, 7.895, 14.174], [9.349, 1.941, 14.446]]}, "run_times": ["melt and quench of 2 cells with the learned potential PET-MAD, 64 runs (163 atoms): 3,358 to 9,322 s each on 4 vCPUs (AMD EPYC).", "r²SCAN relaxation in VASP, 128 runs (163 atoms): 1,114 to 22,033 s each on 16 vCPUs (AMD EPYC, Intel Xeon).", "HSE06 single point in VASP, 4 runs (163 atoms): 1,211 to 2,397 s each on 16 vCPUs (AMD EPYC, Intel Xeon)."]}